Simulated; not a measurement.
{"formula": "BeSe", "space_group": "P6_3mc", "property": "point defect", "of": {"defect": "Li on Be's site"}, "method": {"name": "HSE06 supercell at one k-point, with the atoms held where r²SCAN left them after a search in PBEsol, and corrected for its size", "program": "VASP 6.6.1, with our DFT code for the band gap and the permittivities, and pydefect 0.10.1 for the correction", "known_error": "Only two deep acceptors' levels were checked, which were 0.06 and 0.13 eV deeper than measured; it binds localised holes less deeply than our study in r²SCAN, by up to 2 eV in the widest gaps."}, "notes": ["Charges from +1 to −1 were calculated, in a supercell of 56 atoms whose images lie 9.6 Å apart. There, at one mean-value k-point, away from Γ, VASP relaxed eight defect structures with PBEsol, and then, with r²SCAN, the best at each charge that the defect held. A relaxation stops, often at its first step in the second functional, once it is predicted to gain under 4 meV more in the first or 8 meV in the second, and that gain is counted. One that runs out of steps may have up to 50 meV left. The size correction (after Kumagai and Oba) uses a static permittivity of 7.3 to 7.7 by axis.", "Only the nearest neighbours are listed, so longer bonds may be left out.", "The remaining notes are on the crystal's structure and ground state.", "The gap in r²SCAN is typically 20 to 30% too narrow, by our tests."], "caution": "Some of these results are doubtful; see the notes after them.", "values": {"host_band_gap_eV": 4.12, "stable_charges": [0, -1], "further_charges_may_be_stable": true, "transition_levels": [{"charges": "0/-1", "above_valence_band_eV": 0.19, "below_conduction_band_eV": 3.93, "kind": "shallow acceptor"}]}, "structure": {"cell": {"a": 3.64, "c": 6.004}, "sites": [["Be", "2b", "1/3", "2/3", 0], ["Se", "2b", "1/3", "2/3", 0.3738]], "relaxed_in": "r²SCAN", "starting_structure": "a calculated one from the Alexandria database"}, "ground_state": {"method": "r²SCAN", "program": "our DFT code", "energy_above_hull_meV_per_atom": 7, "magnetic_order": "none"}, "notes_on_the_results": {"notes": ["VASP then ran HSE06 on two of the defect's structures and on the perfect cell, with the atoms held. Those are the states that were stable in r²SCAN or might become so, and the hybrid hasn't tested any other charge. The valence-band top is the perfect cell's highest level, moved by r²SCAN's step from its k-point to the true top, and the gap of 4.1 eV is HSE06's by our DFT code.", "As the Fermi level rises through the gap, the defect's charge goes from 0 to −1. (0/−1) is shallow: no deeper state of its hole was found, and a hydrogen-like model with a calculated band mass of 0.75 free-electron masses binds it by roughly 0.19 eV. No positive state was found to be stable in the gap (but no starting structure put a second hole into the first one's distortion).", "Counting from the valence-band top, the study from r²SCAN's energies, in the same gap, has (0/−1) at 0.22 eV. That study's energy at a charge of 0 isn't plain r²SCAN's, whose self-interaction tends to spread a carrier. The trapped hole's energy is taken from its orbital, as calculated in the same structure without that carrier.", "At a charge of −1, it has 4 Se at 2.39 Å, where Be had 4 Se at 2.24 Å.", "A shallow level's depth isn't the hybrid's own, since the model takes its mass and permittivity from the study in r²SCAN. HSE06 often makes so wide a gap too narrow, by a few tenths of an eV or, in the widest, by over 2 eV, so levels may lie further from one edge or both than is given, and one just inside the true gap may be missed.", "The remaining notes are on the crystal's structure and ground state.", "The crystal lies 7 meV per atom above another structure of this formula, one from the Materials Project in space group F-43m."]}, "run_times": {"this_property": ["Our DFT code, r²SCAN single point (4 atoms, 196 k-points): 4 s on 4 vCPUs (Intel Xeon).", "Our DFT code, HSE06 single point with band energies (4 atoms, 75 k-points, bands at 4 k-points): 7 s on 16 vCPUs (AMD EPYC).", "Our DFT code, r²SCAN single point with band energies (4 atoms, 320 k-points, bands at 4 k-points): 4 s on 4 vCPUs (Intel Xeon).", "Our DFT code, r²SCAN DFPT Γ-point phonons, permittivity and Born charges with their ground state (4 atoms, 196 k-points, further k-points of its own for the field's response): 19 s on 4 vCPUs (AMD EPYC).", "pydefect, finite-size charge corrections, 11 runs: 2 s each on 4 vCPUs, summing to 22 s.", "Its runs, timed or not, include those on the perfect crystal, and the semilocal search for the defect's structures."]}}